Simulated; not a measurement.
{"formula": "CsPdTc2O8", "space_group": "C2/m", "property": "effective masses", "method": {"name": "r²SCAN without spin–orbit coupling or phonons, as the bare bands' conductivity masses, averaged over each edge's carriers at 300 K", "program": "The DFT code and BoltzTraP2 26.3.1", "known_error": "We have no test on magnets, whose masses depend strongly on the functional."}, "notes": ["A carrier's mass is the harmonic mean over directions.", "The distance to the next band is the least at one k-point, among the states within 0.1 eV of the edge.", "A density-of-states mass is that of one band with both spins which would hold as many carriers.", "The moments are held in their order, which a real crystal may have lost at 300 K. Another order, even of nearly the same energy, can halve or double a heavy mass.", "Values are capped at 50 mₑ. A heavier mass is only rough, and the interpolation's noise can make it far too light.", "Coordinates of k are in the reciprocal axes of the conventional cell.", "The remaining notes are on the crystal's structure and ground state.", "r²SCAN can choose the wrong magnetic order, or give one to a crystal that really has none."], "caution": "Some of these results are doubtful; see the notes after them.", "values": {"electron_mass_mₑ": 2.3, "electron_masses_by_direction_mₑ": {"along a": 1.4, "along b": 2.1, "normal to the ab plane": 10}, "electron_density_of_states_mass_mₑ": 2.6, "effective_density_of_conduction_states_at_300_K_per_cm3": 1e+20, "conduction_bottom_at": "near k = (0, 0.4, 0)", "distance_to_the_next_conduction_band_of_its_spin_eV": 0.69, "distance_to_the_conduction_bottom_of_the_other_spin_eV": 0.59, "hole_mass_mₑ": 3.0, "hole_masses_by_direction_mₑ": {"along b": 1.1, "at 5° from a": 9.7, "at 5° from the normal to the ab plane": "over 50"}, "hole_density_of_states_mass_mₑ": 5.3, "effective_density_of_valence_states_at_300_K_per_cm3": 3.1e+20, "valence_top_at": "near k = (0.06, 0.51, 0.12)", "distance_to_the_next_valence_band_of_its_spin_eV": 1.12, "distance_to_the_valence_top_of_the_other_spin_eV": 0.43}, "structure": {"cell": {"a": 8.609, "b": 6.208, "c": 8.425, "beta": 100.83}, "sites": [["Cs", "2a", 0, 0, 0], ["Pd", "2c", 0, 0, 0.5], ["Tc", "4i", 0.3986, 0, 0.7012], ["O", "4i", 0.2447, 0, 0.5344], ["O", "4i", 0.3275, 0, 0.8784], ["O", "8j", -0.0118, 0.272, 0.308]], "relaxed_in": "r²SCAN", "starting_structure": "a calculated one from the Alexandria database"}, "ground_state": {"method": "r²SCAN", "program": "dft", "energy_above_hull_meV_per_atom": 52, "magnetic_order": "ferromagnetic", "kind_of_order_is_decided_in_this_method": false}, "notes_on_the_results": {"notes": ["Holes, whose edge lies at a point near k = (0.06, 0.51, 0.12): 1.14 mₑ along b, 9.71 at 5° from a and 53 at 5° from the normal to the ab plane, with a harmonic mean of 2.99. Their density-of-states mass, that of one band with both spins which would hold as many carriers as all their valleys do, is 5.29 mₑ. At the edge's own wavevector, the next band of its spin lies 1.23 eV lower. Among the states within 0.1 eV of the edge, that vertical distance falls to about 1.12 eV. The other spin's edge lies about 0.43 eV lower.", "HSE06 puts the conduction bottom near k = (0, 0.46, 0), so the electrons' masses may differ from these.", "HSE06 puts the valence top at zone-boundary point k = (0.5, 0.5, −0.5), so the holes' masses may differ from these.", "The gap of these bands, 0.18 eV, is well under HSE06's, 1.22, but HSE06 can overstate the gaps of such compounds, so either may be the nearer.", "The real crystal may be a metal, without these band edges.", "The remaining notes are on the crystal's structure and ground state.", "The magnetic order is undecided, since the lowest states are too close to rank with confidence.", "The gap depends on the order: in r²SCAN and on the same k-points, another state, with opposed spins and no net moment, has a gap that is 0.17 eV wider.", "Without a U, the gap in r²SCAN of a compound with moments on an open d shell can be several times too narrow."]}, "run_times": {"this_property": ["r²SCAN single point with band energies, 6 runs (12 atoms, 180 k-points, spin-polarised): from 11 s (bands at 73 k-points) to 56 s (bands at 320 k-points) on 16 vCPUs, summing to 3.6 min.", "BoltzTraP2, band interpolation and Boltzmann transport (12 atoms, 3 bands, 575 irreducible k-points): 6 s on 4 vCPUs (AMD EPYC).", "Together these used 58 vCPU-minutes."]}}